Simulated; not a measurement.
{"formula": "Rb2PtBr3Cl", "space_group": "Amm2", "property": "spin–orbit splittings at the band edges", "method": {"name": "r²SCAN with spin–orbit coupling", "program": "dft", "known_error": "In our tests on 11 semiconductors with no atom heavier than tellurium, r²SCAN's split-off energies were typically 5% under the measured ones (in Carrier and Wei, arXiv:cond-mat/0403409), while its gaps are usually too narrow, and its spin splittings have had only one test against measurement (Sakano et al., arXiv:1205.3005)."}, "notes": ["The bands, and so the gap, were made self-consistent with spin–orbit coupling, with no atom moved.", "Coordinates of k are in the reciprocal axes of the conventional cell.", "The remaining notes are on the crystal's structure and ground state.", "In our tests on compounds of Rh, Ir, Pd, Pt or Au with oxygen or a halogen, the gap in r²SCAN+rVV10 was typically 30 to 50% narrower than HSE06's, which may itself be too wide.", "With spin–orbit coupling a gap in r²SCAN+rVV10 is usually too narrow, so it needn't be nearer the real one than the gap without."], "caution": "Some of these results are doubtful; see the notes after them.", "structure": {"cell": {"a": 4.458, "b": 10.141, "c": 10.671}, "sites": [["Rb", "4d", 0, 0.2398, 0], ["Pt", "2b", 0.5, 0, 0.2498], ["Br", "2b", 0.5, 0, 0.4782], ["Br", "4e", 0.5, 0.2419, 0.2496], ["Cl", "2b", 0.5, 0, 0.0315]], "relaxed_in": "r²SCAN+rVV10", "starting_structure": "a calculated one from the Open Quantum Materials Database"}, "values": {"r²SCAN_gap_without_the_coupling_eV": 1.9, "r²SCAN_gap_with_the_coupling_eV": 1.63, "valence_top_at": "zone-boundary point k = (0, 0, 1)", "conduction_bottom_at": "zone-boundary point k = (0, 0, 1)", "valence_spin_splitting_meV": 0, "valence_spin_splitting_coefficient_α_eV_Å": 0.05, "conduction_spin_splitting_meV": 0, "conduction_spin_splitting_coefficient_α_eV_Å": "under 0.05"}, "ground_state": {"method": "r²SCAN+rVV10", "program": "dft", "energy_above_hull_meV_per_atom": 48, "magnetic_order": "none"}, "notes_on_the_results": {"notes": ["r²SCAN's gap with the coupling, 1.63 eV, is well under HSE06's with spin–orbit coupling, 2.75, which can make the spin splittings many times too large.", "Without the coupling, the valence edge at the zone-boundary point k = (0, 0, 1) has three levels within 182 meV. With it, the second pair of levels there lies 330 meV lower than the first, and the third 737 meV lower. The closest fit to one threefold level has a split-off energy of 558 meV. That doesn't count as a value, since the fit misses one of the levels by 115 meV.", "Without the coupling, the conduction edge isn't a threefold level that lies clear of the other bands, so it gets no split-off energy.", "Spins at the valence edge: the band's two branches lie within 1 meV of each other. Near the zone-boundary point k = (0, 0, 1) they part by 2αk, with a linear coefficient α of 0.05 eV Å along [0 1 0] and next to nothing across it. The spins keep mostly to one axis, along [1 0 0]. Their component along it makes up 100% of their squared length, with each direction of k weighted by its splitting squared. Rashba's pattern makes up 51% of the spins' squared length, with the same weights.", "Spins at the conduction edge: the band's two branches lie within 1 meV of each other. Near the zone-boundary point k = (0, 0, 1) they have no splitting that is linear in k, or one with a coefficient under 0.05 eV Å. The fit gives about 0.016, which is too small to be resolved here."]}, "run_times": {"this_property": ["r²SCAN single point, 2 runs (7 atoms): 9 s (45 k-points) and 19 s (168 k-points) on 4 vCPUs (Intel Xeon).", "r²SCAN single point with band energies, 2 runs (7 atoms, 45 k-points): 18 s (bands at 19 k-points) and 22 s (bands at 59 k-points) on 4 vCPUs (Intel Xeon).", "r²SCAN+SOC single point with band energies (7 atoms, 45 k-points, with a search for the band edges over many further k-points): 47 s on 16 vCPUs (Intel Xeon).", "Together these used 17 vCPU-minutes."]}}